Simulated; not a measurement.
{"formula": "Zn3TeO6", "space_group": "C2/c", "property": "spin–orbit splittings at the band edges", "method": {"name": "r²SCAN with spin–orbit coupling", "program": "dft", "known_error": "In our tests on 11 semiconductors with no atom heavier than tellurium, r²SCAN's split-off energies were typically 5% under the measured ones (in Carrier and Wei, arXiv:cond-mat/0403409), while its gaps are usually too narrow, and its spin splittings have had only one test against measurement (Sakano et al., arXiv:1205.3005)."}, "notes": ["The bands, and so the gap, were made self-consistent with spin–orbit coupling, with no atom moved.", "The crystal has an inversion, which with time reversal keeps every level twofold, so no band's spins are split.", "Coordinates of k are in the reciprocal axes of the conventional cell.", "The remaining notes are on the crystal's structure and ground state.", "A crystal with this formula and space group has been made, but this one began from another, predicted structure, and needn't have the same arrangement of atoms.", "The gap of an oxide of Zn, Cd, In or tetravalent Sn in r²SCAN is often half the real one."], "values": {"r²SCAN_gap_without_the_coupling_eV": 1.96, "r²SCAN_gap_with_the_coupling_eV": 1.96, "valence_top_at": "zone-boundary point k = (1, 0, 0)", "conduction_bottom_at": "Γ", "valence_spin_splitting_meV": 0, "valence_spin_splitting_coefficient_α_eV_Å": 0, "conduction_spin_splitting_meV": 0, "conduction_spin_splitting_coefficient_α_eV_Å": 0}, "structure": {"cell": {"a": 9.657, "b": 8.991, "c": 5.336, "beta": 97.38}, "sites": [["Zn", "4e", 0, 0.0864, 0.25], ["Zn", "8f", 0.185, 0.4028, 0.2981], ["Te", "4e", 0, 0.7377, 0.25], ["O", "8f", 0.1044, 0.2472, 0.0784], ["O", "8f", 0.1108, 0.0985, 0.6295], ["O", "8f", 0.1254, 0.4064, 0.6382]], "relaxed_in": "r²SCAN", "starting_structure": "a guess, made by putting other elements into another crystal's structure, and relaxing or resizing it with learned potentials"}, "ground_state": {"method": "r²SCAN", "program": "dft", "energy_above_hull_meV_per_atom": 0, "magnetic_order": "none"}, "notes_on_the_results": {"notes": ["Without the coupling, neither edge is a threefold level that lies clear of the other bands, so no split-off energy is given.", "The remaining notes are on the crystal's structure and ground state.", "Another structure of this formula, a measured one (COD 2211529) in space group C2/c too but with its atoms arranged differently, lies 6 meV per atom above the crystal."]}, "run_times": {"this_property": ["r²SCAN+SOC single point with band energies (20 atoms, 48 k-points, with a search for the band edges over many further k-points): 15 s on 16 vCPUs (AMD EPYC)."]}}